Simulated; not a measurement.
{"material": "amorphous SiO₂/largely crystalline HfO₂ with an oxide layer of 75% Ca and 25% W", "family": "dipole layers between amorphous silica and largely crystalline hafnia", "design": {"dopant": "W", "codopant": "Ca", "share": 75}, "added_cations_1e14_per_cm2": {"Ca": 5.44, "W": 1.81}, "method": "Learned potentials made this structure. NEP89 quenched the two films, and PET-MAD relaxed them, and then, with every mass set to 25 u, melted the middle of the stack at 5000 K, held it at 3200 K for 4.5 ps, cooled it to 1400 K in 9 ps and then to 100 K, and relaxed it. r²SCAN at 500 eV (PAW, Γ point, dipole correction) then relaxed it for up to 12 steps, towards 0.12 eV/Å. Atoms tagged 0 stayed where the potentials put them, and those tagged 2 moved as one body. The undoped stacks' and crystalline oxides' values were calculated beforehand in the DFT code, with the same PAW files. A threshold shift is the vacuum step of a blank, which is the same stack with a layer of HfO₂, less this stack's.", "check_against_measurements": "This method missed its check: for six elements, differences between mean shifts were 0.32 V off, where 0.25 was allowed and predicting no change gives 0.44. That supports a large change's direction, and not its size. The other quantities are unchecked. No measured shift was compared for Ca. No measured shift was compared for W.", "limits": "There is no silicon channel, gate metal or fixed charge, and the layer was put at the interface by hand. The potentials have no explicit long-range electrostatics. PET-MAD's energies favour large dipoles more than r²SCAN's do, so it probably exaggerates differences between layers. The slab's free faces can set its gap. The melt's height is fixed by an assumed volume for each oxide, which the added thickness mostly repeats.", "note": "This is one small glass. Its step scatters from glass to glass by 0.6 to 1.2 V, depending on the layer, so only the mean of many is a prediction. A state's shares are as the DFT code divides it among the atoms, and another division would give other shares.", "zero_of_the_shifts": "The blank only adds HfO₂ to HfO₂, which should shift nothing, yet its vacuum step lies 0.26 ± 0.05 V from that of the stack with no layer, for an unknown cause. So the zero of these shifts is unsure by about that much, and those from the blank were mostly more negative than the measured ones.", "threshold_shift_of_all_cells_V": {"mean": -0.67, "standard_error": 0.084, "cells": 128, "mean_from_the_stack_with_no_layer": -0.406}, "r2SCAN": {"vacuum_step_hafnia_less_silica_eV": -0.773, "slab_gap_eV": 3.928, "highest_filled_state_shares": {"O": 0.95, "Si": 0.0, "Hf": 0.05, "Ca": 0.0, "W": 0.0}, "lowest_empty_state_shares": {"O": 0.46, "Si": 0.0, "Hf": 0.54, "Ca": 0.0, "W": 0.0}, "threshold_shift_V": -1.018, "largest_force_left_eV_per_angstrom": 0.065, "dopants": {"Ca": {"effective_coordination_number": 5.31, "oxygen_bond_angstrom": 2.381, "share_of_its_oxygens_on_Si": 0.33, "share_of_its_oxygens_on_Hf": 0.5}, "W": {"effective_coordination_number": 4.19, "oxygen_bond_angstrom": 1.809, "share_of_its_oxygens_on_Si": 0.0, "share_of_its_oxygens_on_Hf": 0.44}}, "Si_O_Si_bridges": 45, "oxygens_on_one_Si": 6, "O_O_bonds": 0}, "structure_from_the_learned_potentials": {"cell_angstrom": [10.5, 10.5, 29.0], "elements": "O O Si O Si O Si O O O O Si O Si O O Si O O O O O O Si O O O O Si O O O Si Si Si O O Si O O Si O Si O O Si Si O O Si O Si Si O Si Si O O O O O O O O O O O Si O O Si Si Hf O O Hf O Hf Hf O O O O O O Hf O Hf O O O O O Hf Hf O Hf Hf O O Hf Hf O O Hf Hf Hf O O Hf O Hf O O O O O O Hf Hf O O O Hf O Hf O O O O O O O O O O O O Hf O O O Hf Hf O Ca O O O O O W Ca O O Ca W O O O Ca Ca O Ca", "tags": "11100011000100101010111111001111011110100100110001010000101110011011010122222211221222221121222212211121121121211122221212121121112111112112112111111111111111111111", "positions_angstrom": [[6.177, 1.793, 12.228], [3.201, 5.656, 9.925], [0.251, 6.168, 10.632], [10.055, 2.446, 8.941], [4.059, 4.326, 5.991], [10.076, 6.903, 7.782], [2.984, 6.114, 11.468], [8.805, 2.032, 12.627], [9.13, 8.247, 5.904], [6.52, 6.773, 7.745], [8.006, 0.011, 5.836], [4.341, 8.722, 10.634], [5.602, 4.932, 5.925], [1.937, 6.441, 5.683], [0.918, 7.408, 9.762], [5.473, 0.71, 6.573], [3.303, 3.753, 13.333], [7.048, 4.171, 7.977], [4.339, 3.49, 14.549], [9.766, 10.467, 7.689], [9.17, 0.235, 10.126], [5.508, 7.96, 9.826], [3.49, 9.555, 9.52], [3.242, 0.681, 9.412], [4.981, 3.873, 9.552], [9.33, 6.188, 11.399], [3.003, 5.303, 5.145], [2.064, 6.485, 7.308], [8.032, 9.655, 10.644], [7.419, 2.965, 10.345], [2.21, 3.334, 9.289], [3.683, 5.13, 12.535], [3.913, 1.186, 6.417], [7.769, 5.778, 11.73], [6.588, 4.108, 9.536], [4.865, 9.82, 11.804], [1.382, 6.021, 11.806], [9.46, 9.825, 6.199], [6.977, 5.494, 10.325], [7.665, 1.368, 8.03], [1.809, 9.397, 5.94], [8.068, 8.228, 9.788], [6.841, 5.403, 6.922], [6.835, 9.361, 7.949], [8.039, 9.373, 12.203], [0.64, 3.345, 9.761], [6.793, 7.977, 8.804], [0.389, 10.054, 5.415], [3.007, 0.001, 5.708], [5.575, 0.712, 11.173], [3.948, 2.685, 5.698], [3.494, 4.318, 9.06], [1.074, 7.456, 8.143], [0.328, 6.162, 5.378], [9.141, 1.09, 8.705], [9.542, 6.713, 6.256], [3.153, 2.56, 12.226], [3.537, 4.511, 7.471], [4.541, 1.349, 10.117], [1.902, 3.762, 14.204], [0.157, 4.88, 9.65], [3.166, 1.264, 7.863], [1.465, 8.93, 7.503], [0.681, 2.957, 11.35], [3.553, 7.634, 11.548], [2.218, 7.992, 5.178], [1.111, 1.02, 13.067], [7.547, 2.708, 11.974], [8.254, 5.712, 6.142], [1.995, 0.938, 10.434], [6.946, 0.243, 7.079], [1.763, 1.775, 11.848], [9.841, 8.798, 23.418], [2.838, 2.3, 21.849], [8.087, 4.704, 23.845], [8.09, 0.89, 22.33], [9.836, 2.302, 21.846], [4.589, 0.89, 22.333], [4.11, 6.921, 16.31], [8.012, 0.743, 20.228], [2.838, 7.548, 21.833], [1.09, 9.942, 23.85], [1.268, 3.847, 16.924], [8.093, 9.946, 23.851], [9.84, 5.021, 22.03], [6.34, 8.799, 23.422], [6.338, 10.275, 22.04], [1.091, 6.136, 22.313], [8.984, 2.846, 19.099], [6.17, 0.077, 17.803], [4.586, 9.946, 23.855], [8.742, 10.095, 17.788], [9.845, 7.548, 21.83], [2.84, 3.554, 23.431], [6.339, 3.557, 23.426], [8.087, 2.26, 23.802], [4.598, 4.483, 18.623], [9.838, 3.555, 23.428], [9.841, 10.275, 22.034], [2.714, 7.19, 18.138], [6.31, 10.157, 19.718], [9.848, 3.467, 17.346], [4.591, 2.258, 23.806], [2.794, 1.133, 15.799], [6.114, 7.084, 19.597], [1.09, 0.889, 22.328], [7.62, 3.609, 20.225], [2.73, 3.931, 19.388], [1.089, 7.5, 23.788], [1.66, 5.4, 18.437], [1.09, 4.698, 23.846], [2.927, 3.145, 15.984], [8.894, 0.373, 15.268], [1.261, 6.568, 20.104], [6.34, 5.022, 22.025], [8.092, 7.506, 23.784], [6.335, 2.301, 21.846], [2.841, 5.019, 22.032], [2.452, 8.425, 19.647], [8.09, 6.139, 22.311], [5.562, 6.266, 17.839], [4.591, 4.703, 23.847], [7.816, 5.691, 20.138], [2.839, 8.797, 23.421], [1.136, 1.218, 20.188], [9.922, 0.577, 19.212], [1.085, 2.255, 23.803], [4.675, 5.756, 20.225], [7.484, 8.516, 19.513], [3.014, 10.402, 18.506], [6.341, 7.552, 21.832], [0.599, 9.258, 19.39], [0.084, 1.49, 17.568], [2.248, 6.713, 15.238], [6.046, 0.059, 15.401], [3.518, 4.959, 16.972], [4.593, 7.505, 23.784], [4.779, 8.631, 19.743], [4.264, 0.193, 16.836], [2.839, 10.273, 22.037], [8.867, 3.802, 15.719], [3.964, 2.397, 17.762], [4.59, 6.138, 22.311], [2.971, 1.745, 19.538], [0.094, 7.624, 16.842], [0.782, 0.056, 15.981], [7.148, 6.736, 12.807], [7.711, 4.289, 12.56], [9.902, 6.057, 14.479], [0.421, 8.85, 14.38], [3.909, 8.893, 16.27], [7.634, 10.088, 16.278], [10.12, 3.667, 13.686], [5.468, 6.778, 14.996], [6.241, 3.472, 18.968], [7.425, 5.612, 14.83], [0.529, 7.254, 15.181], [6.706, 0.023, 10.273], [10.188, 5.259, 18.302], [7.696, 8.418, 15.74], [9.642, 7.386, 19.346], [6.224, 8.563, 13.666], [4.697, 0.985, 20.262], [9.662, 0.022, 13.095]]}, "structure_after_r2SCAN": {"cell_angstrom": [10.5, 10.5, 29.0], "elements": "O O Si O Si O Si O O O O Si O Si O O Si O O O O O O Si O O O O Si O O O Si Si Si O O Si O O Si O Si O O Si Si O O Si O Si Si O Si Si O O O O O O O O O O O Si O O Si Si Hf O O Hf O Hf Hf O O O O O O Hf O Hf O O O O O Hf Hf O Hf Hf O O Hf Hf O O Hf Hf Hf O O Hf O Hf O O O O O O Hf Hf O O O Hf O Hf O O O O O O O O O O O O Hf O O O Hf Hf O Ca O O O O O W Ca O O Ca W O O O Ca Ca O Ca", "tags": "11100011000100101010111111001111011110100100110001010000101110011011010122222211221222221121222212211121121121211122221212121121112111112112112111111111111111111111", "positions_angstrom": [[6.208, 1.802, 12.206], [3.182, 5.705, 9.839], [0.282, 6.156, 10.6], [10.055, 2.446, 8.941], [4.059, 4.326, 5.991], [10.076, 6.903, 7.782], [3.004, 6.146, 11.39], [8.864, 2.066, 12.543], [9.13, 8.247, 5.904], [6.52, 6.773, 7.745], [8.006, 0.011, 5.836], [4.349, 8.746, 10.61], [5.602, 4.932, 5.925], [1.937, 6.441, 5.683], [0.919, 7.425, 9.758], [5.473, 0.71, 6.573], [3.433, 3.782, 13.18], [7.048, 4.171, 7.977], [4.523, 3.541, 14.341], [9.766, 10.467, 7.689], [9.19, 0.226, 10.12], [5.517, 7.963, 9.83], [3.51, 9.559, 9.48], [3.264, 0.681, 9.401], [4.978, 3.897, 9.566], [9.361, 6.164, 11.334], [3.003, 5.303, 5.145], [2.064, 6.485, 7.308], [8.033, 9.652, 10.613], [7.415, 2.974, 10.322], [2.237, 3.317, 9.283], [3.789, 5.15, 12.37], [3.913, 1.186, 6.417], [7.8, 5.785, 11.686], [6.585, 4.121, 9.531], [4.873, 9.846, 11.77], [1.416, 6.006, 11.769], [9.46, 9.825, 6.199], [6.984, 5.514, 10.294], [7.665, 1.368, 8.03], [1.809, 9.397, 5.94], [8.082, 8.23, 9.765], [6.841, 5.403, 6.922], [6.835, 9.361, 7.949], [8.052, 9.392, 12.17], [0.664, 3.337, 9.74], [6.793, 7.977, 8.804], [0.389, 10.054, 5.415], [3.007, 0.001, 5.708], [5.6, 0.73, 11.149], [3.948, 2.685, 5.698], [3.5, 4.327, 9.054], [1.074, 7.456, 8.143], [0.328, 6.162, 5.378], [9.141, 1.09, 8.705], [9.542, 6.713, 6.256], [3.248, 2.562, 12.105], [3.537, 4.511, 7.471], [4.574, 1.35, 10.073], [2.05, 3.78, 14.058], [0.209, 4.874, 9.611], [3.166, 1.264, 7.863], [1.465, 8.93, 7.503], [0.731, 2.951, 11.33], [3.524, 7.676, 11.503], [2.218, 7.992, 5.178], [1.21, 1.067, 13.092], [7.571, 2.73, 11.951], [8.254, 5.712, 6.142], [2.024, 0.911, 10.442], [6.946, 0.243, 7.079], [1.836, 1.796, 11.827], [10.16, 8.754, 23.166], [3.156, 2.257, 21.597], [8.405, 4.661, 23.592], [8.409, 0.847, 22.077], [10.154, 2.259, 21.594], [4.907, 0.847, 22.08], [4.291, 6.942, 16.111], [8.336, 0.652, 19.982], [3.157, 7.504, 21.581], [1.408, 9.899, 23.598], [1.495, 3.866, 16.699], [8.411, 9.903, 23.598], [10.158, 4.977, 21.778], [6.659, 8.756, 23.17], [6.657, 10.231, 21.788], [1.41, 6.092, 22.06], [9.23, 2.78, 18.897], [6.47, 0.095, 17.57], [4.905, 9.902, 23.603], [9.021, 10.082, 17.532], [10.163, 7.505, 21.578], [3.159, 3.51, 23.179], [6.658, 3.513, 23.174], [8.406, 2.217, 23.55], [4.881, 4.47, 18.377], [10.156, 3.511, 23.176], [10.16, 10.231, 21.782], [2.98, 7.205, 17.906], [6.622, 10.12, 19.479], [10.094, 3.463, 17.179], [4.909, 2.215, 23.554], [3.129, 1.175, 15.536], [6.423, 7.046, 19.336], [1.408, 0.846, 22.076], [7.872, 3.594, 19.998], [3.012, 3.919, 19.152], [1.408, 7.456, 23.536], [1.92, 5.39, 18.232], [1.408, 4.655, 23.594], [3.177, 3.181, 15.812], [9.077, 0.472, 15.047], [1.576, 6.569, 19.876], [6.658, 4.978, 21.772], [8.411, 7.462, 23.532], [6.653, 2.258, 21.594], [3.16, 4.975, 21.78], [2.755, 8.432, 19.416], [8.409, 6.096, 22.058], [5.838, 6.238, 17.581], [4.91, 4.659, 23.594], [8.096, 5.67, 19.882], [3.158, 8.753, 23.168], [1.442, 1.196, 19.934], [10.236, 0.545, 18.936], [1.404, 2.212, 23.551], [4.991, 5.704, 19.978], [7.776, 8.472, 19.212], [3.334, 10.394, 18.288], [6.66, 7.508, 21.58], [0.895, 9.241, 19.153], [0.366, 1.486, 17.295], [2.455, 6.757, 14.992], [6.282, 0.089, 15.182], [3.741, 4.979, 16.77], [4.912, 7.462, 23.532], [5.089, 8.596, 19.505], [4.552, 0.215, 16.593], [3.158, 10.23, 21.785], [9.069, 3.89, 15.603], [4.254, 2.406, 17.532], [4.908, 6.094, 22.059], [3.273, 1.722, 19.314], [0.3, 7.401, 16.711], [1.069, 0.332, 15.434], [7.249, 6.793, 12.74], [7.738, 4.309, 12.515], [10.103, 6.094, 14.25], [0.549, 8.887, 14.288], [4.182, 8.921, 16.014], [7.882, 10.111, 16.066], [10.22, 3.744, 13.572], [5.641, 6.78, 14.814], [6.533, 3.461, 18.708], [7.646, 5.777, 14.805], [0.721, 7.256, 15.014], [6.723, 0.032, 10.246], [10.456, 5.168, 18.229], [7.935, 8.442, 15.494], [9.939, 7.365, 19.113], [6.287, 8.613, 13.606], [5.016, 0.96, 20.018], [9.734, 0.043, 12.891]]}, "run_times": ["melt and quench of 2 cells with the learned potential PET-MAD, 64 runs (164 atoms): 2,000 to 4,723 s each on 4 vCPUs (AMD EPYC, Intel Xeon).", "r²SCAN relaxation, 128 runs (164 atoms): 108 to 701 s each on 16 vCPUs (AMD EPYC, Intel Xeon).", "HSE06 single point, 4 runs (164 atoms): 412 to 460 s each on 16 vCPUs (AMD EPYC)."]}